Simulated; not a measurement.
{"formula": "Ca2CoNi3Ge4", "space_group": "P-4m2", "property": "Bader charges", "method": {"name": "r²SCAN, with Bader's analysis of the density", "program": "our DFT code", "known_error": "In our tests on over 100 crystals, our DFT code's and VASP's mean charges of an element differed by 0.01 e in the median, and by about 0.3 e at most, in perchlorates, where our DFT code's match a calculation with all the electrons."}, "notes": ["Sites are numbered by element in the order of the structure's list, and are given only where an element's atoms differ by 0.05 e or more.", "A Bader charge is not an oxidation state: in a salt it's usually smaller, and in an alloy it also counts how the atoms share the space.", "Our own script averages the atoms' charges, and gives any maximum of the density on a bond between two like atoms of a non-metal or metalloid to those atoms.", "Electrons between the atoms, as in an electride, count as an atom's unless the density has a maximum there.", "The remaining notes are on the crystal's structure and ground state.", "r²SCAN puts the magnetic metals Cr, Fe and Co too low in energy beside many of their compounds, so one that has been made can seem unstable, most of all where that element is among its competing phases.", "r²SCAN can give a metal moments that are too large, or that the real one lacks, and can choose the wrong order."], "values": {"mean_charges_e": {"Ca": 1.4, "Co": -0.15, "Ni": -0.46, "Ge": -0.32}, "charges_of_unlike_sites_e": {"Ni1": -0.33, "Ni2": -0.52, "Ge1": -0.17, "Ge2": -0.17, "Ge3": -0.46}, "mean_basin_volumes_Å3": {"Ca": 12.9, "Co": 14.5, "Ni": 15.3, "Ge": 18.7}}, "structure": {"cell": {"a": 4.061, "c": 9.764}, "sites": [["Ca", "2g", 0, 0.5, 0.2488], ["Co", "1a", 0, 0, 0], ["Ni", "1b", 0.5, 0.5, 0], ["Ni", "2g", 0, 0.5, 0.6278], ["Ge", "1c", 0.5, 0.5, 0.5], ["Ge", "1d", 0, 0, 0.5], ["Ge", "2g", 0, 0.5, 0.8744]], "relaxed_in": "r²SCAN", "starting_structure": "a calculated one from the Alexandria database"}, "ground_state": {"method": "r²SCAN", "program": "our DFT code", "energy_above_hull_meV_per_atom": 29, "magnetic_order": "antiferromagnetic"}, "notes_on_the_results": {"notes": ["The remaining notes are on the crystal's structure and ground state.", "The crystal lies 29 meV per atom above another structure of this formula, one from our own calculations in space group P-4m2 too but with its atoms arranged differently."]}, "run_times": {"this_property": ["Our DFT code, r²SCAN single point with Bader charges (20 atoms, 288 k-points, spin-polarised): 2.0 min on 16 vCPUs (AMD EPYC)."]}}